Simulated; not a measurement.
{"fragment": "SiHI3", "formula": "SiHI3", "face": "δ-Ni₂Si(100)", "about": "Part of a network of reactions for the thermal atomic layer deposition of Ni2Si on itself. The slab was cut from the crystal at rev-vdW-DF2's lattice (a = 5.016, b = 3.715, c = 7.040 Å), and is 6.9 Å thick, with its lowest 44% of atoms held and Ni outermost. In rev-vdW-DF2 it had the lowest surface energy, by only 1 to 3%, of 57 endings of 9 low-index faces that aren't polar, each in its smallest cell, at chemical potentials midway between those of the film's equilibria with its two neighbouring solids. In rev-vdW-DF2's tests of this slab with Cl, CO and an adatom, a finer k-mesh than the energies' moved an energy of adsorption by up to 0.007 eV (0.5%), a wider cell (where the site was the same) by 0.009 eV (0.7%), and more held layers by 0.07 eV (5.0%), where the percentages are of those energies' mean size. The film is taken to be this form of the crystal, though it may grow in another, or be amorphous.", "method": "Plane-wave PAW DFT. rev-vdW-DF2 made the structures and vibrations, from starts that learned potentials proposed, and r²SCAN+rVV10, optB88-vdW and RPBE are single points on those structures. optB88-vdW is close kin to rev-vdW-DF2, so their agreement shows little, and RPBE has no dispersion, so it binds large fragments too weakly. A star marks what is adsorbed. Each fragment is alone in its cell on a clean face, where a film that grows is crowded and rough. Energies are electronic, with no zero-point energy unless they say so. The slab is Ni48Si24, with its lowest 32 atoms held, in a cell of 1.05 nm² by 25 Å, with a dipole correction. Its k-mesh is 2×2 shifted for structures and 3×3 for energies, which are extrapolated from a Gaussian smearing of 0.2 eV. Each energy had a search for lower electronic states. rev-vdW-DF2's also tested for a magnet, and the other methods have spin only where it found one. Free molecules and solids were relaxed in rev-vdW-DF2 too, in cells and meshes of their own, and each method has one cutoff for them and the slab. Atoms count as bonded within 1.22 times the sum of their covalent radii plus 0.1 Å, and hollows of different stacking aren't told apart. Wavenumbers are with the slab held still, so by the reduced mass the stretch of a bond to one of its atoms is too low, by up to about half where that atom is much the lighter.", "search": "The learned potential PET-MAD relaxed 112 starts, which were made by bringing the free molecule down onto the face, and as that could put its centre on the slab, 48 more that were docked. It then tried 64 changes to the lowest. Another learned potential relaxed 144 more starts. DFT relaxed 2 of the proposed structures.", "known_errors": ["Against 9 binding energies of H, O and small molecules on Ru, Rh and Ir, derived from measurements, the mean absolute error was 0.33 eV (29% of the mean size) in rev-vdW-DF2, 0.49 (43%) in r²SCAN+rVV10, 0.33 (29%) in optB88-vdW and 0.29 (25%) in RPBE. In rev-vdW-DF2, all of them were too strong. RPBE's error is mostly that of NH₃ and two alkanes, which it binds too weakly or not at all. In rev-vdW-DF2, 7 differences between them of over 0.2 eV (0.61 on average) were 25% off, and 100% had the right sign. So rev-vdW-DF2 missed our pass mark (0.2 eV and 25%, with differences under 50% off and 85% right in sign). Trends between faces are barely tested. No measured case had a halogen, a precursor or a large ligand, or was on Mo or a compound.", "A random 75 early fragments were searched again, about three times as hard and from another seed. In rev-vdW-DF2 that found a state over 0.1 eV lower (3% of a mean formation energy) in 6 of them, by at most 0.8 eV. The larger ones among them had had about 50 to 65 starts on PET-MAD, where later ones have 112."], "first_starts_that_became_something_else_on_PET-MAD": {"SiI3* + H*": 21, "SiHI2* + I*": 19, "SiI2* + H* + I*": 2, "SiI* + H* + 2 I*": 1}, "adsorption_energy_eV": {"reaction": "SiHI3(g) → SiHI3*", "rev-vdW-DF2": -2.43, "r²SCAN+rVV10": -2.61, "optB88-vdW": -2.33, "RPBE": -1.1, "range": "1.51 eV, 71% of their mean size (0.28 eV without RPBE)", "signs": "agree"}, "formation_energy_eV": {"reaction": "3 HI(g) + SiH4(g) → SiHI3* + 3 H2(g)", "rev-vdW-DF2": -4.44, "r²SCAN+rVV10": -4.71, "optB88-vdW": -4.39, "RPBE": -2.9, "range": "1.81 eV, 44% of their mean size (0.32 eV without RPBE)", "signs": "agree"}, "desorption": {"about": "Whole, by detailed balance with an ideal gas, assuming that every collision sticks with no barrier, on 15 sites a nm². It may react sooner. The adsorbate's atoms vibrate harmonically on a rigid slab, with imaginary modes and those under 50 cm⁻¹ raised to that, which understates the entropy of what is loosely bound.", "°C": [200, 300, 400], "rev-vdW-DF2_zero_point_change_on_adsorbing_eV": -0.04, "free_energy_of_adsorption_at_10_Pa_eV": {"rev-vdW-DF2": [-1.11, -0.85, -0.58], "r²SCAN+rVV10": [-1.3, -1.03, -0.77], "optB88-vdW": [-1.02, -0.75, -0.49], "RPBE": [0.22, 0.48, 0.75]}, "log10_rate_constant_per_s": {"rev-vdW-DF2": [-8.3, -3.9, -0.8], "r²SCAN+rVV10": [-10.2, -5.5, -2.2], "optB88-vdW": [-7.2, -3.0, -0.1], "RPBE": [5.9, 7.8, 9.1], "range": [16.1, 13.3, 11.3], "range_without_RPBE": [3.0, 2.5, 2.1]}}, "in_rev-vdW-DF2": {"bonded": "I to 2 Ni; Si to 1 Ni; H to 1 Ni; I to 1 Ni", "bonds_to_the_slab_Å": {"I1–Ni(s)": [2.57, 2.62], "Si2–Ni(s)": [2.16], "H3–Ni(s)": [1.52], "I5–Ni(s)": [2.67]}, "own_bonds_Å": {"I1–Si2": 2.79, "Si2–H3": 1.9, "Si2–I4": 2.5, "Si2–I5": 2.59}, "bader_charge_e": -0.05, "bader_charges_e": {"I1": -0.2, "Si2": 1.1, "H3": -0.22, "I4": -0.42, "I5": -0.3}, "work_function_eV": {"clean": 4.95, "with_it": 4.84}, "d_band_centre_of_the_bonded_atoms_when_clean_eV": -1.48, "largest_move_of_a_slab_atom_Å": 0.34, "wavenumbers_cm-1": "20 31 36 53 67 76 77 100 113 209 280 341 386 543 1764", "structure_Å": "I1 0.00 0.00 2.05; Si2 -2.52 1.21 1.95; H3 -4.30 1.53 1.38; I4 -3.30 0.40 4.18; I5 -1.67 3.64 2.26; Ni(s) 0.82 0.54 -0.37; Ni(s) -0.89 -1.33 0.04; Ni(s) -3.60 1.17 0.08; Ni(s) -1.82 3.08 -0.35"}, "doubts": ["Some of these results are doubtful; see the notes after them."], "notes_on_the_results": {"doubts": ["In DFT 1 of its 2 starts didn't stay whole, and the lowest of those became SiI3* + H*, so this minimum may be a high and short-lived one, whose energy is no guide to how strongly the face binds it."]}, "run_times": ["a search for a fragment's poses with the learned potential PET-MAD (77 atoms): 835 s on 16 vCPUs (AMD EPYC).", "relaxations with a learned potential, and not DFT (77 atoms): 22 s on one shared H100.", "rev-vdW-DF2 relaxation of a slab, 3 runs (72 to 77 atoms): 23 to 429 s each on 16 vCPUs (AMD EPYC, Intel Xeon).", "rev-vdW-DF2 single point on a slab, with a search for lower electronic states, 3 runs (72 to 77 atoms): 17 to 249 s each on 16 vCPUs (AMD EPYC).", "r²SCAN+rVV10 single point on a slab, with a search for lower electronic states, 2 runs (72 to 77 atoms): 100 to 127 s each on 16 vCPUs (AMD EPYC).", "optB88-vdW single point on a slab, with a search for lower electronic states, 2 runs (72 to 77 atoms): 37 to 173 s each on 16 vCPUs (AMD EPYC, Intel Xeon).", "RPBE single point on a slab, with a search for lower electronic states, 2 runs (72 to 77 atoms): 30 to 36 s each on 16 vCPUs (AMD EPYC).", "rev-vdW-DF2 force constants of an adsorbate by finite differences in the DFT code (77 atoms): 283 s on 16 vCPUs (AMD EPYC)."]}